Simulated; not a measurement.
{"formula": "Cs4AuBr2Cl", "space_group": "P2/m", "property": "band gap", "method": {"name": "HSE06, without phonons or spin–orbit coupling, but for the values that name the coupling", "program": "dft", "known_error": "In our tests on 150 semiconductors to which it gave 1 to 4 eV, HSE06 missed the measured gap by 0.3 eV on average, and was up to about 1 eV too narrow in ionic ones."}, "notes": ["The change that spin–orbit coupling makes to the gap is from HSE06 made self-consistent with it.", "In our tests on 16 gaps under 4 eV, HSE06 with the coupling was 0.2 eV narrower than measured on average, and it can be 1 eV narrower in an ionic crystal.", "Coordinates of k are in the reciprocal axes of the conventional cell."], "values": {"band_gap_eV": 3.95, "gap_type": "indirect", "valence_top_at": "zone-boundary point k = (0, 0.5, 0.5)", "conduction_bottom_at": "zone-boundary point k = (0.5, 0, 0)", "least_direct_gap_eV": 4.08, "least_direct_gap_at": "zone-boundary point k = (0, 0.5, 0.5)", "band_gap_with_spin_orbit_eV": 3.9, "least_direct_gap_with_spin_orbit_eV": 4.01}, "structure": {"cell": {"a": 8.727, "b": 5.029, "c": 8.739, "beta": 109.35}, "sites": [["Cs", "2m", 0.2409, 0, 0.7425], ["Cs", "2n", 0.2446, 0.5, 0.2533], ["Au", "1a", 0, 0, 0], ["Br", "1e", 0.5, 0.5, 0], ["Br", "1g", 0.5, 0, 0.5], ["Cl", "1f", 0, 0.5, 0.5]], "relaxed_in": "r²SCAN+rVV10", "starting_structure": "a calculated one from the Alexandria database"}, "ground_state": {"method": "r²SCAN+rVV10", "program": "dft", "energy_above_hull_meV_per_atom": 61, "band_gap_eV": 3.64, "band_gap_with_spin_orbit_eV": 3.58, "magnetic_order": "none"}, "run_times": {"this_property": ["HSE06 single point with band energies, 2 runs (8 atoms): 13 s (12 k-points, bands at 2 k-points) and 16 s (18 k-points, bands at 6 k-points) on 16 vCPUs (Intel Xeon).", "HSE06+SOC single point with band energies (8 atoms, 12 k-points, bands at 2 k-points): 81 s on 16 vCPUs (Intel Xeon).", "Together these used 29 vCPU-minutes."]}}